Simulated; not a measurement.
{"formula": "NaLaGa4S8", "space_group": "Fddd", "property": "self-trapping of a carrier as a small polaron", "of": {"carrier": "electron"}, "method": {"name": "r²SCAN supercell at one k-point, searched from several distortions in PBEsol, with the carrier's self-interaction avoided by taking its energy from an orbital of the distorted, neutral cell and its forces from a run with a twentieth of it", "program": "VASP 6.6.1, with our DFT code for the permittivities", "known_error": "In 34 cases in oxides and halides, of which only three were free holes, it agreed with measurement on whether a carrier traps itself."}, "notes": ["Only a few of the crystal's bonds and sites were distorted, so a trap elsewhere isn't ruled out.", "The remaining notes are on the crystal's structure and ground state.", "The gap in r²SCAN is typically 20 to 30% too narrow, by our tests."], "structure": {"origin_choice": 2, "cell": {"a": 12.205, "b": 20.365, "c": 20.518}, "sites": [["Na", "16g", 0.125, 0.125, 0.3719], ["La", "8a", 0.125, 0.125, 0.125], ["La", "8b", 0.125, 0.125, 0.625], ["Ga", "32h", 0.0855, 0.3047, 0.2501], ["Ga", "32h", 0.1244, 0.2612, 0.7522], ["S", "32h", 0.0034, 0.3438, 0.4974], ["S", "32h", 0.0022, 0.0016, 0.0838], ["S", "32h", 0.0042, 0.0019, 0.5834], ["S", "32h", 0.0149, 0.0802, 0.751]], "relaxed_in": "r²SCAN", "starting_structure": "a calculated one from the Materials Project"}, "values": {"trapping_energy_eV": 0.0}, "ground_state": {"method": "r²SCAN", "program": "our DFT code", "energy_above_hull_meV_per_atom": 0, "magnetic_order": "none"}, "notes_on_the_results": {"notes": ["The supercell has 56 atoms, and its images lie 11.9 Å apart. In that cell, at one mean-value k-point, away from Γ, VASP relaxed four starting distortions with PBEsol, and then with r²SCAN the lowest that stayed localised and the likeliest that didn't. In r²SCAN, at that k-point, the undistorted cell's lowest empty orbital is 55% on La, 34% on Ga and 11% on S, counting only what lies within spheres about the atoms, which would miss much of it if it is s-like.", "No self-trapped electron was found. PBEsol kept the electron on a single Ga (one with 4 S neighbours), but in r²SCAN it spread too far to count as localised. So the trapping energy is given as 0. A large polaron, wider than the cell, isn't ruled out.", "A starting distortion around a single atom was calculated for La and Ga, and for no other element. Much of the conduction-band bottom lies on La, whose 4f levels r²SCAN puts too low, so the result is less certain than usual."]}, "run_times": {"this_property": ["Our DFT code, r²SCAN single point (56 atoms, 2×2×2 k-mesh): 27 s on 4 vCPUs (AMD EPYC).", "Our DFT code, r²SCAN DFPT Γ-point phonons, permittivity and Born charges with their ground state (56 atoms, 16 k-points, further k-points of its own for the field's response): 8.1 min on 16 vCPUs (AMD EPYC).", "pydefect, finite-size charge corrections, 6 runs: 2 to 3 s each on 4 vCPUs (AMD EPYC), summing to 13 s."]}}